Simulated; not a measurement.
{"formula": "Nd3Pt4", "space_group": "R-3", "property": "electric field gradients and quadrupole couplings", "method": {"name": "r²SCAN", "program": "our DFT code", "known_error": "These runs use's own PAW data, which differ from the ground state's."}, "notes": ["The gradients are for atoms at rest. Vzz is the tensor's principal value of largest size. A site's number counts its element's sites in the structure's order.", "Spin–orbit coupling is left out, which can move the gradients at and beside Pt. In our tests it moved some heavy elements' by next to nothing, and Bi's in Bi₂Se₃ by over half.", "In our tests on five metals of lanthanides with 4f in the core, each relaxed in both codes, our DFT code's and VASP's gradients at atoms other than the lanthanide and Pt differed by up to a quarter, and small ones and their asymmetries by more.", "The remaining notes are on the crystal's structure and ground state.", "Nd is calculated as trivalent, with its 4f electrons held in the core, so their moment and levels are left out. Its PAW file is pslibrary's, regenerated with an added f projector that was set by agreement with VASP.", "The ground state's values with spin–orbit coupling are our DFT code's without it, plus the changes that VASP finds in r²SCAN, since our DFT code can't add it with our PAW files that hold 4f electrons in the core."], "structure": {"cell": {"a": 13.659, "c": 5.799}, "sites": [["Nd", "18f", 0.0434, 0.209, 0.2399], ["Pt", "3a", 0, 0, 0], ["Pt", "3b", 0, 0, 0.5], ["Pt", "18f", 0.0552, 0.4454, 0.388]], "relaxed_in": "r²SCAN", "starting_structure": "a calculated one from the Materials Project"}, "values": {"sites": {"Nd": {"Vzz_1e21_V_per_m2": null}, "Pt1": {"Vzz_1e21_V_per_m2": -38.0, "asymmetry": 0.0, "Vzz_axis": "along c (towards a neighbouring Pt)"}, "Pt2": {"Vzz_1e21_V_per_m2": -36.9, "asymmetry": 0.0, "Vzz_axis": "along c (towards a neighbouring Pt)"}, "Pt3": {"Vzz_1e21_V_per_m2": 17.4, "asymmetry": 0.7, "Vzz_axis": "towards a neighbouring Nd"}}}, "ground_state": {"method": "r²SCAN", "program": "our DFT code", "energy_above_hull_meV_per_atom": 11, "magnetic_order_without_4f_moments": "none"}, "notes_on_the_results": {"notes": ["In 10²¹ V/m², Vzz comes out as −5.65 (asymmetry 0.55) at Nd. That isn't given as a value, since the 4f electrons are frozen as a round shell, which leaves out their own gradient.", "By Löwdin's projections in our DFT code, Pt1's d orbitals hold 9.05 electrons, and dxy + dx²−y² − (dxz + dyz)/2 − dz² is +0.06, with z along the axis of Vzz; Pt2's d orbitals hold 9.08 electrons, and dxy + dx²−y² − (dxz + dyz)/2 − dz² is +0.09, with z along the axis of Vzz; Pt3's d orbitals hold 9.10 electrons, and dxy + dx²−y² − (dxz + dyz)/2 − dz² is +0.01, with z along the axis of Vzz. These counts move charge from anions to cations, so they compare only between sites with like neighbours, and to about 0.03 electron. A positive imbalance makes Vzz more positive, but uneven p orbitals, which aren't counted, often outweigh it.", "The gradient at Pt1, Pt2 and Pt3 is what is left of large parts that cancel.", "We haven't compared a gradient at Pt1, Pt2 and Pt3 with measurement, so the known error doesn't cover it."]}, "run_times": {"this_property": ["Our DFT code, r²SCAN single point with electric field gradients (14 atoms, 625 k-points): 2.7 min on 4 vCPUs (Intel Xeon).", "Our DFT code, r²SCAN single point with electric field gradients on a coarser k-mesh as a check (14 atoms, 320 k-points): 40 s on 4 vCPUs (Intel Xeon).", "Our DFT code, r²SCAN single point (14 atoms, 320 k-points): 25 s on 16 vCPUs (AMD EPYC).", "Together these used 20 vCPU-minutes."]}}